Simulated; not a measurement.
{"formula": "BaNi2F6", "space_group": "P-31m", "property": "lattice thermal conductivity", "of": {"temperature_K": 300}, "method": {"name": "the phonons' Boltzmann equation by relaxation times, with three-phonon and isotope scattering but none by spins, and wave-like tunnelling between branches, on forces from r²SCAN+U", "program": "The DFT code and phono3py 4.13, with our own scripts for the force constants", "known_error": "In our tests near 300 K, some in PBEsol, crystals that were too anharmonic for this method or had imaginary modes came out at 0.3 to 4 times the measured value."}, "notes": ["The crystal is taken as perfectly ordered, and any mixing of its elements on one kind of site, as in a solid solution, would usually lower the conductivity, and greatly if their masses differ widely.", "The forces are those of the ferromagnetic state that was calculated, at 0 K. Heat that the spins carry is left out, and so is their scattering of phonons. That scattering would lower the lattice's part, above all where the spins are disordered. In our test at 300 K, MnF₂, MnO and MnTe, and NiO and Fe₂O₃ with a U, came out at 0.7 to 1.4 times their measured conductivities, but Cr₂O₃ at 3.4 times.", "The remaining notes are on the crystal's structure and ground state.", "In our tests on five chlorides and bromides, the gap in r²SCAN with a U was up to 1.5 eV too narrow. We have tested no fluoride, whose gap may be several eV too narrow.", "r²SCAN+U can choose the wrong magnetic order, or give one to a crystal that really has none."], "caution": "Some of these results are doubtful; see the notes after them.", "values": {"conductivity_W_per_m_K": null}, "structure": {"cell": {"a": 5.306, "c": 5.609}, "sites": [["Ba", "1a", 0, 0, 0], ["Ni", "2d", "1/3", "2/3", 0.5], ["F", "6k", 0.3744, 0, 0.2998]], "relaxed_in": "r²SCAN+U (U = 2.4 eV on Ni)", "starting_structure": "a calculated one from the Alexandria database"}, "ground_state": {"method": "r²SCAN+U", "program": "dft", "energy_above_hull_meV_per_atom": 28, "magnetic_order": "ferromagnetic", "kind_of_order_is_decided_in_this_method": false}, "notes_on_the_results": {"notes": ["The conductivity isn't settled, since the fitted force constants give imaginary phonons, among them one of 12i cm⁻¹ at L (in the Brillouin zone of P-31m), moving the atoms mostly perpendicular to c, with 45% of its kinetic energy on F, 34% on Ba and 21% on Ni, so the crystal may be unstable at 0 K in this method, though the error from the fit or the k-points can be as large in a soft mode.", "With the imaginary modes simply left out, phono3py gives 1.6 W/(m K) at 300 K, as a mean over directions, with principal values from 1.2 to 1.8. That is by relaxation times and tunnelling, and without four-phonon scattering. It may be far off, and counts as no value. In our test in DFT, five real crystals with modes of up to 110i cm⁻¹ came out at 0.3 to 1.9 times their measured conductivities.", "Its harmonic spectrum, by frozen waves, leaves it unsettled whether any mode is imaginary. The lowest came out at 9i cm⁻¹ at L.", "The remaining notes are on the crystal's structure and ground state.", "The magnetic order is undecided, since the lowest states are too close to rank with confidence.", "The gap depends on the order: in r²SCAN+U and on the same k-points, another state, with opposed spins and no net moment, has a gap that is 0.09 eV wider."]}, "run_times": {"this_property": ["Drawing of randomly displaced supercells: 1 s on 4 vCPUs (AMD EPYC).", "r²SCAN+U single point, 80 runs (spin-polarised): from 7 s (36 atoms, 2×2×2 k-mesh) to 23 s (45 atoms, 9 k-points) on 16 vCPUs, summing to 19 min.", "r²SCAN+U single point, 24 runs (spin-polarised): from 13 s (27 atoms, 2×2×2 k-mesh) to 31 s (27 atoms, 12 k-points) on 4 vCPUs (AMD EPYC), summing to 9.8 min.", "PBEsol+U single point, 2 runs (9 atoms, spin-polarised): 7 s (81 k-points) and 12 s (7×7×7 k-mesh) on 4 vCPUs (AMD EPYC).", "PBEsol+U relaxation (9 atoms, 81 k-points, spin-polarised, 5 steps): 11 s on 4 vCPUs (AMD EPYC).", "PBEsol+U single point with band energies, 3 runs (9 atoms, 7×7×7 k-mesh, spin-polarised): from 17 s (bands at 31 k-points) to 20 s (bands at 42 k-points) on 4 vCPUs (AMD EPYC), summing to 57 s.", "PBEsol+U DFPT permittivity and Born charges with their ground state (9 atoms, 81 k-points, further k-points of its own for the field's response, spin-polarised): 14 s on 16 vCPUs (AMD EPYC).", "phono3py, harmonic phonons, after a fit of force constants to given forces (9 atoms, 1,089 q-points): 22 s on 16 vCPUs (AMD EPYC).", "phono3py, phonon Boltzmann transport by relaxation times with three-phonon scattering, after a fit of force constants to given forces (9 atoms, 1,089 q-points): 2.6 min on 16 vCPUs (AMD EPYC).", "Together these used 6.7 vCPU-hours."]}}